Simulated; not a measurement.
{"formula": "TaRhSn", "space_group": "F-43m", "property": "Raman spectrum", "method": {"name": "harmonic modes at Γ, from force constants, Born charges and Raman tensors by perturbation theory in r²SCAN, with Placzek's formula for a powder's areas at 532 nm and 300 K, off resonance", "program": "The DFT code, with our own scripts for the modes, their symmetries and their areas", "known_error": "In our tests on 40 insulators, half of 110 measured Raman lines were met within 1.4%, and nine in ten within 7%; the line of largest area was the one that is measured strongest in 8 of 10 crystals (whose spectra we took from memory), and no efficiency was set against a measured one."}, "notes": ["Strongest means of largest area. Widths aren't calculated, and a narrow line may stand taller.", "Stability away from Γ wasn't calculated.", "The values leave out spin–orbit coupling.", "The remaining notes are on the crystal's structure and ground state.", "In an intermetallic compound, boride, carbide or silicide of a transition metal, the gap in r²SCAN can be too wide as well as too narrow.", "With spin–orbit coupling a gap in r²SCAN is usually too narrow, so it needn't be nearer the real one than the gap without."], "caution": "Some of these results are doubtful; see the notes after them.", "structure": {"cell": {"a": 6.155}, "sites": [["Ta", "4a", 0, 0, 0], ["Rh", "4c", 0.25, 0.25, 0.25], ["Sn", "4b", 0.5, 0.5, 0.5]], "relaxed_in": "r²SCAN", "starting_structure": "a calculated one from the Materials Project"}, "values": {"lines_allowed_by_symmetry": 2, "strongest_line_cm-1": 162, "strongest_line_percent_of_area": 95, "strongest_line_efficiency_1e-9_per_cm_per_sr": 12000, "total_efficiency_1e-9_per_cm_per_sr": 13000, "lines": [{"frequency_cm-1": 162, "symmetry": "T2", "area_percent_of_strongest": 100, "kinetic_energy_and_motion": "Ta 51%, Sn 43%"}, {"frequency_cm-1": 223, "symmetry": "T2", "area_percent_of_strongest": 5, "kinetic_energy_and_motion": "Rh 69%, Sn 27%"}], "optical_modes_by_where_symmetry_allows_them": {"Raman and infrared": "2T2"}, "mean_electronic_permittivity": 18.32}, "ground_state": {"method": "r²SCAN", "program": "dft", "energy_above_hull_meV_per_atom": 0, "magnetic_order": "none"}, "notes_on_the_results": {"notes": ["With a least direct gap of only 1.68 eV in r²SCAN, the Raman strengths are rough, and in our test a gap of 1.2 eV gave ZnO the wrong strongest line. They grow fast as a gap narrows, so any error in the gap shows in them, and a laser of 2.33 eV that is near the real gap, or above it, gives other strengths, by resonance.", "Polar modes are given at their transverse frequencies, with only the Raman area that is scattered within about 15 cm⁻¹ of those. Their longitudinal and oblique waves scatter at other frequencies, up to 260 cm⁻¹, and are left out of the lines, the total and the shares."]}, "run_times": {"this_property": ["r²SCAN DFPT Γ-point phonons, permittivity and Born charges with their ground state (3 atoms, 6×6×6 k-mesh, 8×8×8 k-mesh for the density and further k-points of its own for the field's response): 17 s on 4 vCPUs (Intel Xeon 6975P-C).", "r²SCAN DFPT Raman tensors and χ⁽²⁾ with their ground state (3 atoms, 6×6×6 k-mesh, 10×10×10 k-mesh for the density and further k-points of its own for the field's response): 40 s on 16 vCPUs (AMD EPYC).", "Together these used 12 vCPU-minutes."]}}